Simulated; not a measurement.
{"formula": "Ta2NbRu3", "space_group": "Pmma", "property": "relaxed structure and formation energy", "method": {"name": "r²SCAN", "program": "dft", "known_error": "On alloys and other crystals with few anions or none in our tests, it missed measured formation enthalpies by 0.05 eV per atom and volumes by 1.5% on average. Its competing phases and elements may have used any of our builds. Put on one zero, their energies agreed within 0.13 meV per atom in nine of ten, but about one magnetic run in fifty ended in another state."}, "notes": ["A learned potential took the relaxation's first steps, and DFT finished it. No distortion of lower symmetry was looked for, except any that an order of spins or orbitals brings, so the crystal may be unstable against one.", "The values with spin–orbit coupling rest on a further run, with no atom moved. All the others leave it out.", "The hull is built from a list of measured and predicted phases of these elements, in the same method. Most of those were relaxed by a learned potential and then loosely by DFT, which in a few left the potential's cell as it was.", "In our tests the cohesive energies of 22 transition metals missed by 0.4 eV per atom on average, and a compound carries its elements' errors in proportion.", "The states at the Fermi level are averaged over about 0.1 eV.", "A label such as Ru1 counts that element's sites, in the structure's order.", "The formation energy is relative to bcc Ta, bcc Nb and hcp Ru.", "Our list of phases has no other structure of this formula, so none was compared."], "values": {"formation_energy_eV_per_atom": -0.344, "energy_above_hull_meV_per_atom": 47, "cohesive_energy_eV_per_atom": 7.22, "band_gap_eV": 0.0, "states_at_fermi_level_per_eV_per_atom": 0.51, "unenhanced_sommerfeld_coefficient_mJ_per_K2_per_mol_of_atoms": 1.19, "density_g_per_cm3": 13.33, "volume_Å3_per_atom": 15.74, "magnetic_order": "none", "formation_energy_with_spin_orbit_eV_per_atom": -0.349, "band_gap_with_spin_orbit_eV": 0.0, "states_at_fermi_level_with_spin_orbit_per_eV_per_atom": 0.51, "dimensions_of_bonding": 3, "is_polar": false, "nearest_neighbours_Å": {"Nb–Ru": 2.63, "Ta–Ru": 2.7}, "neighbours": {"Ta": "8 Ru at 2.70 to 2.82 Å, 4 Ta (1 at 2.78, 2 at 3.05 and 1 at 3.46 Å) and 2 Nb at 3.23 and 3.31 Å", "Nb": "8 Ru (4 at 2.63, 2 at 2.72 and 2 at 2.76 Å), 2 Nb at 3.05 Å and 4 Ta (2 at 3.23 and 2 at 3.31 Å)", "Ru1": "4 Nb (2 at 2.72 and 2 at 2.76 Å), 4 Ta at 2.80 Å and 6 Ru (2 at 3.05, 2 at 3.11 and 2 at 3.14 Å)", "Ru2": "2 Nb at 2.63 Å, 6 Ta (2 at 2.70, 2 at 2.79 and 2 at 2.82 Å) and 5 Ru (3 at 3.05, 1 at 3.11 and 1 at 3.14 Å)"}, "lowest_mixture_of_other_formulas": [{"formula": "TaRu", "space_group": "P2/m", "share_of_atoms": 0.6, "formation_energy_eV_per_atom": -0.429, "structure_is_from": "our own calculations"}, {"formula": "TaNb5Ru6", "space_group": "Immm", "share_of_atoms": 0.4, "formation_energy_eV_per_atom": -0.335, "structure_is_by_analogy": true}], "energy_above_that_mixture_meV_per_atom": 47}, "structure": {"cell": {"a": 13.634, "b": 3.048, "c": 4.545}, "sites": [["Ta", "4i", 0.0774, 0, 0.1991], ["Nb", "2e", 0.25, 0, 0.6869], ["Ru", "2f", 0.25, 0.5, 0.1819], ["Ru", "4j", 0.0928, 0.5, 0.6874]], "relaxed_in": "r²SCAN", "before_relaxation": {"source": "a calculated one, made by putting other elements into a structure from the Materials Project or the Crystallography Open Database and relaxing it with the learned potential PET-OMat", "space_group": "Pmma", "cell": {"a": 13.7, "b": 3.069, "c": 4.577}, "sites": [["Ta", "4i", 0.0782, 0, 0.199], ["Nb", "2e", 0.25, 0, 0.6812], ["Ru", "2f", 0.25, 0.5, 0.1777], ["Ru", "4j", 0.091, 0.5, 0.6892]]}}, "notes_on_the_results": {"notes": ["The relaxed crystal is itself among the listed phases, one from OQMD.", "No lower state came from starting with parallel or opposed spins."]}, "run_times": {"relaxation_and_ground_state": ["The learned potential PET-MAD, first guess at the structure, which DFT may not use (12 atoms): 11 s on 4 vCPUs (AMD EPYC).", "r²SCAN single point, 9 runs: from 10 s (12 atoms, 192 k-points, light settings) to 58 s (24 atoms, 96 k-points, spin-polarised, light settings) on 4 vCPUs, summing to 3.7 min.", "r²SCAN single point, 3 runs (spin-polarised, light settings): from 10 s (12 atoms, 168 k-points) to 21 s (24 atoms, 96 k-points) on 16 vCPUs (AMD EPYC), summing to 42 s.", "r²SCAN relaxation, 2 runs (12 atoms): 10 s (192 k-points, 8 steps) and 13 s (468 k-points, 6 steps) on 16 vCPUs (AMD EPYC).", "r²SCAN single point with band energies (12 atoms, 216 k-points, bands at 214 k-points): 10 s on 16 vCPUs (AMD EPYC).", "r²SCAN single point with density of states (12 atoms, 120 k-points, 960-point k-mesh for the density of states): 21 s on 4 vCPUs (AMD EPYC).", "r²SCAN+SOC single point with density of states (12 atoms, 120 k-points, 960-point k-mesh for the density of states): 69 s on 16 vCPUs (AMD EPYC).", "Together these used 55 vCPU-minutes."]}}